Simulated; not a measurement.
{"formula": "LiTaO3", "space_group": "R3c", "property": "the band gap as a Kohn–Sham gap plus an explicit derivative discontinuity", "method": {"name": "the GLLB-SC potential, starting from the crystal as relaxed in r²SCAN", "program": "GPAW 26.7.0", "run_in": "GLLB-SC", "in_general": "Kuisma and colleagues' potential (2010) models exact exchange, and jumps when an electron is added. It runs self-consistently on the ground state's structure, in any antiferromagnetic order, without spin–orbit coupling. Against measured gaps (Tran and Blaha's list, 2017), at measured cells, ours err by 0.35 eV without bias for 29 common s–p semiconductors. They average 0.8 eV too high for 19 wide-gap insulators, and 0.9 too low for four copper(I) compounds. GPAW gives the levels and the discontinuity, and our own scripts find the band edges. Any check in JDFTx uses pseudopotentials from an atomic solver of our own, since it can't read GPAW's files."}, "structure": {"cell": {"a": 5.136, "c": 13.8}, "sites": [["Li", "6a", 0, 0, 0], ["Ta", "6a", 0, 0, 0.2168], ["O", "18b", 0.0471, 0.3437, 0.2856]], "relaxed_in": "r²SCAN", "starting_structure": "a measured one from the Crystallography Open Database"}, "values": {"band_gap_in_GLLB-SC_in_eV": 6.5, "excess_of_the_least_direct_gap_over_the_band_gap_in_GLLB-SC_in_eV": 0.02}, "notes_on_the_results": {"notes": ["Band gap in GLLB-SC, by GPAW, on the structure that r²SCAN gave: 6.50 eV, indirect, from a point near k = (0, 0.04, 0.46) to Γ. At their nearest, the two edges' k-points lie 0.22 Å⁻¹ apart. The least direct gap is 6.52 eV, at Γ. Here k is in the reciprocal axes of the conventional cell.", "The Kohn–Sham levels lie 5.13 eV apart, and the derivative discontinuity raises the empty ones by 1.37 eV.", "Band gap in r²SCAN itself, by our DFT code in the ground state: 4.36 eV, indirect, from a point near k = (0.01, 0.03, 0.47) to Γ."]}, "run_times": {"this_calculation": ["GPAW, GLLB-SC ground state and band-edge search (10 atoms, 108 k-points): 71 s on 16 vCPUs (AMD EPYC)."]}}